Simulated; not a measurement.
{"formula": "NpGeI6", "space_group": "C2/m", "property": "magnetic ground state among collinear orders", "method": {"name": "r²SCAN+rVV10", "program": "dft", "known_error": "On compounds of Ce, Yb and the actinides in our tests, it told rightly whether a magnet has a net moment or is an antiferromagnet in 29 of 41, and gave moments to 30 of 43 that have no magnetic order."}, "notes": ["The moments are spins alone, and a site's is that within a sphere whose radius is about 0.4 of its atom's shortest bond.", "A label such as I1 counts that element's sites, in the structure's order.", "The values with spin–orbit coupling rest on a further run, with no atom moved and the spins started along c. All the others leave it out. A small change in an actinide's spin doesn't show that the coupling matters little.", "A partly filled 5f shell has several states in r²SCAN, and a calculation can end in one that is up to 0.1 eV per atom above the lowest, with another gap and another ranking of the magnetic orders.", "The moments on neptunium are the spins alone, without the orbital moment, which opposes the spin and is usually as large or larger. The real moments on neptunium, and their order, may be quite different, or they may vanish.", "r²SCAN puts the filled 5f levels of neptunium too high and the empty ones too low, so the real gap may be much wider than r²SCAN's, as it was by 1.5 to 2 eV in our tests of three dioxides."], "caution": "Some of these results are doubtful; see the notes after them.", "values": {"magnetic_order": "antiferromagnetic", "kind_of_order_is_decided_in_this_method": true, "net_moment_μB_per_formula_unit": 0.0, "site_moments_μB": {"Np": [3.17, -3.17], "I1": [0.03, -0.03], "I2": [0.04, -0.04]}, "with_spin_orbit": {"sizes_of_spin_moments_μB": {"Np": 3.01}}, "without_it_on_the_same_k_points": {"sizes_of_spin_moments_μB": {"Np": 3.17}}, "list_of_orders": [{"order": "the ground state's order (spins opposed in all of the Np–Np pairs at 7.31 Å and half at 7.35 Å)", "energy_meV_per_magnetic_atom": -4.3}, {"order": "spins opposed in half of the Np–Np pairs at 7.31 Å and half at 7.35 Å", "energy_meV_per_magnetic_atom": -4.2}, {"order": "spins opposed in none of the Np–Np pairs at 7.31 Å and half at 7.35 Å", "energy_meV_per_magnetic_atom": -3.8}, {"order": "spins opposed in half of the Np–Np pairs at 7.31 Å and 3/4 at 7.35 Å", "energy_meV_per_magnetic_atom": -2.5}, {"order": "parallel spins", "energy_meV_per_magnetic_atom": 0}]}, "structure": {"cell": {"a": 7.353, "b": 12.638, "c": 7.348, "beta": 108.21}, "sites": [["Np", "2a", 0, 0, 0], ["Ge", "2d", 0, 0.5, 0.5], ["I", "4i", 0.2504, 0, 0.7515], ["I", "8j", 0.2511, 0.164, 0.2523]], "relaxed_in": "r²SCAN+rVV10", "starting_structure": "a calculated one from the Alexandria database"}, "ground_state": {"method": "r²SCAN+rVV10", "program": "dft", "energy_above_hull_meV_per_atom": 81}, "notes_on_the_results": {"notes": ["By their coarse meshes of k-points, the list's energies can be several meV off.", "Spins are opposed in all of the Np–Np pairs at 7.31 Å and in half at 7.35 Å. With its spins parallel, the net moment is 3.00 μB per formula unit, which counts the spin outside the spheres too.", "This is the lowest state found from 13 collinear starts. The list's distances and energies, per Np, are from rougher runs with fewer k-points, on the structure relaxed from parallel spins. With the full k-points, and relaxed only where that promised a gain, this state lies 4.3 meV per Np below parallel spins. Relaxing this order promised next to no gain, so its structure is the one to which the parallel start relaxed. The list leaves out further states, from −2.4 up.", "The ground state's band edges weren't searched for again with spin–orbit coupling, so its gap with that may be too wide."]}}